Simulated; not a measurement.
{"material": "amorphous Ta₃₃Nb₃₀Ti₂₅Ga₁₂ oxide", "nominal_atomic_percent": {"Ga": 3.69, "Nb": 9.22, "O": 69.28, "Ta": 10.14, "Ti": 7.68}, "how_its_cells_were_made": "The learned potential PET-MAD-S 1.6 cooled 6 melts of about 100 atoms (starting temperature 4000 to 4400 K) at 88 to 96 K/ps, with its pressure corrected to DFT's, to 45% of their starting temperature, and then to 300 K in a few ps. VASP, in r²SCAN+rVV10 without spin, then relaxed each glass's atoms and volume at 0 K. Springs kept the hot anions from pairing. So fast a quench leaves more disorder than a real glass has, and the composition may really crystallise or unmix.", "cells": 6, "density": {"method": "The volume that VASP's r²SCAN+rVV10 gave after the learned potential's quench.", "known_error": "It was 4% from the measured density (root mean square) in 45 oxide glasses and dense films.", "g_per_cm3": 5.36}, "thermal_conductivity": {"method": "Calculated by the harmonic theory of Allen and Feldman, in r²SCAN+rVV10 without spin, by our plane-wave PAW DFT code. That relaxed each cell's atoms again at its volume, to 0.003 eV/Å, and found its force constants by perturbation theory, at 500 eV and Γ. They were interpolated to 4×4×4 wavevectors, with the long-ranged forces of the Born charges. A mode's diffusivity sums its couplings to the others by the heat flux, and we gave that sum's delta function a Gaussian's standard deviation of 1.1 to 1.2 meV, which is four spacings of the lower half of the modes. The modes have Bose–Einstein statistics, and the structure is frozen at every temperature. Anharmonicity, the long free paths of sound waves, any electrons' heat and a film's interfaces are left out.", "known_error": "It usually reads low, and it failed its check on films. For about 55 bulk oxide glasses at room temperature, it gave a median 0.8 of the measured value, and 0.65 to 1.1 for eight in ten. About a quarter of those were measured as diffusivities, which we multiplied by our own heat capacities. For 19 oxide and nitride films the median was 0.8 too, but that range was 0.5 to 1.6, and it predicted the changes between one laboratory's films no better than assuming none. In–Zn and In–Ga–Zn oxides read 0.45 to 0.75, and no oxide of Hf or Zr could be checked. Other temperatures are nearly unchecked, and the cold values can be much lower still, as Si₃N₄'s was at 100 K.", "numerical_tests": "In tests on three to fourteen oxide cells each, other k-points, a higher cutoff or HSE06 moved the value at 300 K by under 2%. Twice the atoms moved Al₂O₃'s by 2%, and SiO₂'s by −1 ± 8%. VASP's force constants, with our own sum, agreed within 3% in two cells.", "at_300_k_w_per_m_k": 0.739, "its_standard_error_over_the_cells": 0.02, "by_cell_at_300_k_w_per_m_k": {"1": 0.689, "2": 0.792, "3": 0.695, "4": 0.73, "5": 0.749, "6": 0.778}, "thermal_diffusivity_at_300_k_mm2_per_s": 0.334, "by_temperature_w_per_m_k": {"100 K": 0.375, "150 K": 0.512, "200 K": 0.611, "250 K": 0.685, "300 K": 0.739, "400 K": 0.811, "500 K": 0.853, "600 K": 0.879}}, "minimum_thermal_conductivity": {"method": "Cahill and Pohl's formula, for comparison, with the speeds of sound from Voigt's averages of VASP's r²SCAN+rVV10 elastic constants. For those a learned potential proposed how the ions follow a strain.", "known_error": "For about 75 oxides and nitrides, the value at 300 K was a median 1.0 times the measured one, and 0.7 to 1.6 for eight in ten. Such cells' Young's moduli average about a fifth under the measured ones, so the speeds are probably a tenth low.", "longitudinal_and_transverse_speeds_km_per_s": [4.59, 2.46], "at_300_k_w_per_m_k": 0.84, "at_high_temperature_w_per_m_k": 0.92}, "thermodynamics": {"method": "Our harmonic sums over the same r²SCAN+rVV10 modes of our DFT code, at constant volume.", "known_error": "They weren't checked against measurements. They leave out anharmonicity, expansion, the glass transition and the configurational entropy.", "heat_capacity_j_per_g_k": {"100 K": 0.17, "150 K": 0.256, "200 K": 0.324, "250 K": 0.375, "300 K": 0.413, "400 K": 0.464, "500 K": 0.494, "600 K": 0.513}, "vibrational_entropy_at_300_k_j_per_k_and_mole_of_atoms": 19.3, "zero_point_energy_mev_per_atom": 72.7}, "vibrations": {"method": "Our sums over the same harmonic r²SCAN+rVV10 modes and Allen–Feldman diffusivities of our DFT code, with the cells pooled. A participation ratio is 1 where all atoms share a mode's energy equally.", "known_error": "They weren't checked against measurements. In four cells of various glasses, VASP's wavenumbers agreed within about 5 cm⁻¹ (root mean square). So small a cell describes the lowest band poorly, and overstates a localised mode's participation ratio.", "columns": ["per cent of the modes", "their mean diffusivity in mm²/s", "per cent of the conductivity at 300 K", "their mean participation ratio at Γ", "per cent of the infrared intensity at Γ, by the Born charges of every cell"], "by_wavenumber_per_cm": {"0 to 100": [9.2, 0.557, 20.7, 0.26, 0.7], "100 to 200": [17.2, 0.391, 26.3, 0.39, 4.0], "200 to 300": [17.2, 0.328, 20.5, 0.43, 11.4], "300 to 400": [13.5, 0.261, 11.5, 0.37, 13.3], "400 to 500": [12.6, 0.211, 7.5, 0.3, 15.1], "500 to 600": [9.4, 0.218, 4.9, 0.23, 20.2], "600 to 700": [8.2, 0.254, 4.0, 0.22, 21.1], "700 to 800": [4.3, 0.315, 2.1, 0.21, 7.2], "800 to 900": [4.7, 0.336, 1.9, 0.22, 4.5], "900 to 1000": [3.6, 0.194, 0.7, 0.12, 2.2], "1000 to 1100": [0.2, 0.034, 0.0, 0.07, 0.1]}}, "dielectric_response": {"method": "Perturbation theory in r²SCAN+rVV10 by our DFT code, on a shifted 2×2×2 mesh, with the ions' part from the harmonic modes at Γ. One soft mode can dominate that part in a cell, so these are medians over every cell.", "known_error": "These weren't themselves checked against measurements. In 356 oxide cells both constants were a median 2% above those of a method in VASP, whose static constant erred by about 25% against measured oxides. That one was 1.6 to 1.8 times too high for five of nine films with much La or Zr, and only 0.4 to 0.6 of the four highest measured constants, those of Nb₂O₅, SrTa₂O₆, LaLuO₃ and a bismuth borate.", "electronic_dielectric_constant": 4.4, "static_dielectric_constant": 19.2, "mean_born_charges_e": {"Ga": 3.44, "Nb": 6.05, "O": -2.44, "Ta": 6.07, "Ti": 5.0}}, "run_times": ["r²SCAN+rVV10 relaxation, perturbation theory with a field and Allen–Feldman sums in our DFT code, 6 runs (98 to 104 atoms): 561 to 876 s each on 16 vCPUs (AMD EPYC)."]}